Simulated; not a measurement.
{"formula": "NbO2", "space_group": "P2_1/c", "property": "self-trapping of a carrier as a small polaron", "of": {"carrier": "hole"}, "method": {"name": "r²SCAN supercell at one k-point, searched from several distortions in PBEsol, with the carrier's self-interaction avoided by taking its energy from an orbital of the distorted, neutral cell and its forces from a run with a twentieth of it, and corrected for the cell's size", "program": "VASP 6.6.1, with our DFT code for the permittivities, and pydefect 0.10.1 for the correction", "known_error": "In 34 cases in oxides and halides, of which only three were free holes, it agreed with measurement on whether a carrier traps itself."}, "caution": "Some of these results are doubtful; see the notes after them.", "values": {"trapping_energy_eV": null}, "structure": {"cell": {"a": 5.692, "b": 4.845, "c": 5.7, "beta": 116.53}, "sites": [["Nb", "4e", 0.2309, 0.0227, 0.2156], ["O", "4e", 0.1242, 0.7281, 0.404], ["O", "4e", 0.4045, 0.1997, 0.6083]], "relaxed_in": "r²SCAN", "starting_structure": "a calculated one from the Open Quantum Materials Database"}, "ground_state": {"method": "r²SCAN", "program": "our DFT code", "energy_above_hull_meV_per_atom": 0, "magnetic_order": "none"}, "notes_on_the_results": {"notes": ["The supercell has 72 atoms, and its images lie 9.7 Å apart. In that cell, at one mean-value k-point, away from Γ, VASP relaxed five starting distortions with PBEsol. In r²SCAN, at that k-point, the undistorted cell's highest filled orbital is 89% on Nb and 11% on O, counting only what lies within spheres about the atoms. The hole's level is the energy of the highest filled orbital of the distorted, neutral cell.", "Self-trapping energy: not settled, since from one starting structure its level reached the other band edge, which a semilocal gap puts too near, and the method can't follow it there.", "No starting structure that finished left the hole localised.", "Another form of this crystal is 1 meV per atom lower, so this one may be unstable to a distortion that this supercell can't hold.", "The remaining notes are on the crystal's structure and ground state.", "In r²SCAN, a gap as narrow as this crystal's is often half the real one, or less."]}, "run_times": {"this_property": ["Our DFT code, r²SCAN single point (12 atoms, 64 k-points): 7 s on 4 vCPUs (AMD EPYC).", "Our DFT code, r²SCAN DFPT Γ-point phonons, permittivity and Born charges with their ground state (12 atoms, 160 k-points, further k-points of its own for the field's response): 63 s on 16 vCPUs (AMD EPYC)."]}}